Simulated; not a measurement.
{"formula": "SrAu4Zn2", "space_group": "I4/mmm", "property": "Bader charges", "method": {"name": "r²SCAN, with Bader's analysis of the density", "program": "our DFT code", "known_error": "In our tests on over 100 crystals, our DFT code's and VASP's mean charges of an element differed by 0.01 e in the median, and by about 0.3 e at most, in perchlorates, where our DFT code's match a calculation with all the electrons."}, "notes": ["A Bader charge is not an oxidation state: in a salt it's usually smaller, and in an alloy it also counts how the atoms share the space.", "Our own script averages the atoms' charges, and gives any maximum of the density on a bond between two like atoms of a non-metal or metalloid to those atoms.", "Electrons between the atoms, as in an electride, count as an atom's unless the density has a maximum there.", "The values leave out spin–orbit coupling."], "values": {"mean_charges_e": {"Sr": 1.44, "Au": -0.6, "Zn": 0.48}, "mean_basin_volumes_Å3": {"Sr": 16.5, "Au": 22.5, "Zn": 13.5}}, "structure": {"cell": {"a": 7.067, "c": 5.348}, "sites": [["Sr", "2a", 0, 0, 0], ["Au", "8h", 0.3024, 0.3024, 0], ["Zn", "4d", 0, 0.5, 0.25]], "relaxed_in": "r²SCAN", "starting_structure": "a calculated one from the Alexandria database"}, "ground_state": {"method": "r²SCAN", "program": "our DFT code", "energy_above_hull_meV_per_atom": 31, "magnetic_order": "none"}, "run_times": {"this_property": ["Our DFT code, r²SCAN single point with Bader charges (7 atoms, 9×9×9 k-mesh): 16 s on 4 vCPUs (AMD EPYC)."]}}